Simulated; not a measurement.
{"formula": "HfZr2Ir2CuAl3", "space_group": "Amm2", "property": "optical response and colour of a metal", "method": {"name": "r²SCAN", "program": "dft", "known_error": "In our tests on 21 metals, its reflectance near 633 nm missed the measured one by 4 percentage points in the median, but by 19 to 28 in copper, TiN and AuAl₂, and in an earlier test by 38 in VN."}, "notes": ["The spectrum is that of independent particles, without local fields or spin–orbit coupling. The free electrons' damping isn't calculated, but taken as 0.1 eV. The transitions between bands are smeared by 0.1 eV, and their lifetimes, which would smooth peaks and dips, are left out.", "A reflectance is a flat surface's at normal incidence, and the colour is that of its mirror reflection in daylight. They and ε are means over polarisations. The film is free-standing and has that mean ε, and the sunlight is AM1.5G. The sphere is far smaller than the wavelength, and a value for a range is a mean over photon energy.", "The lowest plasmon is taken as the first energy at which ε₁ rises through zero with an ε₂ under 2, or under 5 if that zero is sharp. The strongest peak of energy loss can lie far higher. Over 8 eV ε₁ often grazes zero, so the plasmon can be many eV wide, and another zero could have counted. Its energy hasn't been tested against measurement."], "caution": "Some of these results are doubtful; see the notes after them.", "values": {"unscreened_plasma_energy_of_free_electrons_eV": 3.5, "least_unscreened_plasma_energy_over_polarisations_eV": 1.28, "polarisation_of_plasmon_and_onset": "along a", "lowest_plasmon_eV": 16.96, "interband_onset_eV": null, "reflectance_percent": {"450 nm": 54, "550 nm": 54, "633 nm": 57, "650 nm": 58}, "permittivity_at_633_nm": {"ε1": -0.52, "ε2": 24}, "interband_ε2": {"0.5 eV": 14, "0.75 eV": 28, "1 eV": 44, "1.25 eV": 39, "1.5 eV": 38, "2 eV": 23, "3 eV": 15, "5 eV": 10}, "plasmonic_quality_−ε1/ε2_at_633_nm": 0.02, "colour_CIELAB": {"L*": 79, "a*": 1, "b*": 1, "C*": 1}, "sunlight_absorbed_by_an_opaque_piece_percent": 41, "daylight_through_a_10_nm_film_percent": 20, "width_of_hyperbolic_range_eV": 0.38, "absorption_of_a_small_sphere_in_water_um2_per_um3": {"400 to 700 nm": 13, "700 to 1350 nm": 3.6}, "mean_interband_ε2_from_800_to_2500_nm": 34}, "structure": {"cell": {"a": 3.413, "b": 12.426, "c": 7.193}, "sites": [["Hf", "2a", 0, 0, 0], ["Zr", "4d", 0, 0.2013, 0.3964], ["Ir", "4e", 0.5, 0.1652, 0.0968], ["Cu", "2a", 0, 0, 0.5987], ["Al", "2b", 0.5, 0, 0.3426], ["Al", "4e", 0.5, 0.1273, 0.7261]], "relaxed_in": "r²SCAN", "starting_structure": "a calculated one from the Open Quantum Materials Database"}, "ground_state": {"method": "r²SCAN", "program": "dft", "energy_above_hull_meV_per_atom": 39, "magnetic_order": "none"}, "notes_on_the_results": {"notes": ["The free electrons' plasma energy is 3.50 eV (5.8 along a, 1.3 along b and 1.3 along c). The plasmon is given for light polarised along a, where the crystal conducts best. That polarisation's ε₁ first rises through zero at 2.13 eV, but with an ε₂ of 18 that is too damped to count as a plasmon. The lowest zero that is sharp, or has little loss, is the plasmon at 16.96 eV.", "Up to 8 eV, the mean ε₂ of the transitions between bands has a local peak of 44 at 1.1 eV. For light polarised along a, the ε₂ of the transitions between bands is already over 1 at 0.3 eV, the lowest energy that is looked at, so no onset is given. A clear window, in which it stays under 1 just above the plasmon, is looked for only where the plasmon lies under 5 eV.", "At 633 nm, depending on the polarisation, it reflects 54% along a, 58% along b and 58% along c, a contrast of 4 points.", "The absorption of a small sphere of it in water has no strong, clear peak between 0.5 and 5 eV, but rises to 54 μm² per μm³ by 5 eV. The sphere's plasmon needs ε₁ near −3.5 and a small ε₂.", "From 0.3 eV, the lowest energy that is looked at, to 0.68 eV the crystal is hyperbolic: ε₁ is negative for one polarisation and positive for another, and in both larger in size than ε₂. The loss matters least at 0.44 eV, where ε is −127 + 49i along a, 41 + 19i along b and 43 + 16i along c. Its upper end is set by the negative ε₁, and just beyond it ε is −26 + 27i along a.", "Its free electrons move almost only along one direction. Such a metal often opens a gap by a Peierls distortion, which needs a larger cell or less symmetry than the relaxation allows."]}, "run_times": {"this_property": ["r²SCAN single point with independent-particle optics (9 atoms, 396 k-points, 99-point k-mesh for the optics, 129 bands, k·p interpolation between the k-points): 1.7 min on 4 vCPUs (AMD EPYC)."]}}